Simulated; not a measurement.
{"formula": "MoCo2Ru", "space_group": "P4/mmm", "property": "magnetic ground state among collinear orders", "method": {"name": "r²SCAN", "program": "dft", "known_error": "On metals of V to Ni other than oxides and halides in our tests, it told rightly whether a magnet has a net moment or is an antiferromagnet in 82 of 96, made strong magnets' net moments 14% too large on average, and gave moments to 13 of 22 that have no magnetic order. Its competing phases and elements may have used any of our builds. Put on one zero, their energies agreed within 0.13 meV per atom in nine of ten, but about one magnetic run in fifty ended in another state."}, "notes": ["The moments are spins alone, and a site's is that within a sphere whose radius is about 0.4 of its atom's shortest bond.", "r²SCAN puts the magnetic metals Cr, Fe and Co too low in energy beside many of their compounds, so one that has been made can seem unstable, most of all where that element is among its competing phases.", "Plain r²SCAN's moments in the antiferromagnetic metals that we tested were about right where the measured ones are large, but 1 to 2 μB too high where those are about 2 μB or less. Plain r²SCAN also gives moments, small or large, to many metals that have no magnetic order."], "caution": "Some of these results are doubtful; see the notes after them.", "structure": {"cell": {"a": 3.691, "c": 3.674}, "sites": [["Mo", "1a", 0, 0, 0], ["Co", "2e", 0, 0.5, 0.5], ["Ru", "1c", 0.5, 0.5, 0]], "relaxed_in": "r²SCAN", "starting_structure": "a calculated one from the Alexandria database"}, "values": {"magnetic_order": "antiferromagnetic", "kind_of_order_is_decided_in_this_method": true, "net_moment_μB_per_formula_unit": 0.0, "site_moments_μB": {"Co": [1.33, -1.33]}, "list_of_orders": [{"order": "the ground state's order (spins opposed in all of the Co–Co pairs at 2.60 Å, none at 3.65 Å and none at 3.68 Å)", "energy_meV_per_magnetic_atom": -32}, {"order": "spins opposed in half of the Co–Co pairs at 2.60 Å, none at 3.65 Å and all at 3.68 Å", "energy_meV_per_magnetic_atom": -18.6}, {"order": "spins opposed in all of the Co–Co pairs at 2.60 Å, all at 3.65 Å and none at 3.68 Å", "energy_meV_per_magnetic_atom": -15.7}, {"order": "spins opposed in half of the Co–Co pairs at 2.60 Å, none at 3.65 Å and half at 3.68 Å", "energy_meV_per_magnetic_atom": -13.5}, {"order": "parallel spins (0.9 μB on Co)", "energy_meV_per_magnetic_atom": 0}]}, "ground_state": {"method": "r²SCAN", "program": "dft", "energy_above_hull_meV_per_atom": 136}, "notes_on_the_results": {"notes": ["By their coarse meshes of k-points, the list's energies can be several meV off.", "Spins are opposed in all of the Co–Co pairs at 2.61 Å and in none at 3.67 Å. The spins form alternating (100) layers, 1.8 Å apart.", "This is the lowest state found from ten collinear starts. The list's distances and energies, per Co, are from rougher runs with fewer k-points, on the structure relaxed from parallel spins. With the two compared states relaxed and with the full k-points, this state lies 36 meV per Co below parallel spins. The list leaves out further states, from −13.0 up."]}}